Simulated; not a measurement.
{"formula": "ZnBe3Te4", "space_group": "P-43m", "property": "spin–orbit splittings at the band edges", "method": {"name": "r²SCAN with spin–orbit coupling", "program": "dft", "known_error": "In our tests on 11 semiconductors with no atom heavier than tellurium, r²SCAN's split-off energies were typically 5% under the measured ones (in Carrier and Wei, arXiv:cond-mat/0403409), while its gaps are usually too narrow, and its spin splittings have had only one test against measurement (Sakano et al., arXiv:1205.3005)."}, "notes": ["The bands, and so the gap, were made self-consistent with spin–orbit coupling, with no atom moved.", "The remaining notes are on the crystal's structure and ground state.", "The gap in r²SCAN is typically 20 to 30% too narrow, by our tests.", "With spin–orbit coupling a gap in r²SCAN is usually too narrow, so it needn't be nearer the real one than the gap without."], "structure": {"cell": {"a": 5.777}, "sites": [["Zn", "1a", 0, 0, 0], ["Be", "3c", 0, 0.5, 0.5], ["Te", "4e", 0.2596, 0.2596, 0.2596]], "relaxed_in": "r²SCAN", "starting_structure": "a calculated one, made by putting other elements into a structure from the Materials Project or the Crystallography Open Database and relaxing it with the learned potential PET-OMat"}, "values": {"r²SCAN_gap_without_the_coupling_eV": 2.26, "r²SCAN_gap_with_the_coupling_eV": 1.98, "valence_top_at": "Γ", "conduction_bottom_at": "Γ", "valence_split_off_energy_eV": 0.9, "valence_spin_splitting_meV": 0, "conduction_spin_splitting_meV": 0, "conduction_spin_splitting_coefficient_α_eV_Å": "under 0.05"}, "ground_state": {"method": "r²SCAN", "program": "dft", "energy_above_hull_meV_per_atom": 17, "magnetic_order": "none"}, "notes_on_the_results": {"notes": ["Without the coupling, the valence edge at Γ is a threefold level. With it, the edge there is fourfold, counting spins, and a twofold level lies 898 meV lower, which is the split-off energy.", "Without the coupling, the conduction edge isn't a threefold level that lies clear of the other bands, so it gets no split-off energy.", "Spins at the valence edge: the band's two branches lie within 1 meV of each other. At Γ the level is fourfold, or nearly, so no one Rashba coefficient describes it.", "Spins at the conduction edge: the band's two branches lie within 1 meV of each other. Near Γ they have no splitting that is linear in k, or one with a coefficient under 0.05 eV Å."]}, "run_times": {"this_property": ["r²SCAN+SOC single point with band energies (8 atoms, 54 k-points, with a search for the band edges): 40 s on 16 vCPUs (AMD EPYC)."]}}